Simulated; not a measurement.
{"series": "on α-cristobalite SiO₂(101) with 4.9 single silanols per nm²: first TaCl₅ binds at O–H and loses Cl as HCl; and in this step HY replaces the grafted group's Cl with Y, releasing HCl", "what_changes": "the molecule HY", "about": "These values are gathered from the members' own records, and the series may have further members that aren't given here. A pair of members is compared in the methods that have both. The methods disagree on it if two put it in opposite orders, each by more than any stated margin, and it's otherwise too close to tell if one is within that margin. Signs are counted likewise. A percentage is null where the mean size is within the margin. Agreement between methods doesn't show that they're right.", "quantities": [{"quantity": "the barrier from the lowest earlier minimum on the surface to the saddle, in eV", "methods_and_checks": [{"for": ["H₂"], "about": "Plane-wave PAW DFT on slabs in VASP 6.6.1, with no zero-point terms. A learned potential proposed the structures, r²SCAN+rVV10 converged them, and any other method is a single point on those. This sort of step missed our check against measurements. Against 4 measured apparent activation energies, of silanes with silica's OH and of water with Al–CH₃, with zero-point terms added, r²SCAN+rVV10 was off by 0.27 eV on average (31% of their mean size), and too low in 2. On the same structures the error was 0.26 eV (30%) in HSE06-D3(BJ), 0.28 eV (33%) in rev-vdW-DF2, 0.48 eV (56%) in RPBE. Of 5 differences over 0.3 eV between those cases, r²SCAN+rVV10 had the right sign in 3, and was off by 0.45 eV (55%) on average. One reference was measured in supercritical CO₂, and one is our slope through two measured rates. No barrier of a metal precursor, or on a nitride, was checked. As a rough test of energies, one molecule's ligand exchanges in r²SCAN+rVV10 released this share of a whole cycle's measured heat, which includes the film's condensation: 72% for Al₂O₃. These checks, and any counts of repeated searches, are from calculations in our DFT code, another code. On our DFT code's structures for 81 cases, VASP's barriers and energies differed from that code's by a mean 0.016 eV in r²SCAN+rVV10 (1.4% of their mean size), by 0.009 eV or less in HSE06-D3(BJ) and RPBE (under 1%), and by 0.031 eV in rev-vdW-DF2 (3%). In the 38 quickest of 64 cases that were repeated whole, r²SCAN+rVV10's values differed by a median 0.013 eV (1%). But three of those searches ended with another path or site, and had values up to fourfold, or 1.5 eV, apart. RPBE has no dispersion term, so can put a state that dispersion binds, as it does a large adsorbed molecule, far too high. The methods' agreement is therefore also counted without it. A value “on a cluster” is a hybrid's on the slab, corrected to the named method on a cluster that is cut from it, and so isn't independent of that hybrid's."}, {"for": ["H₂O₂", "H₂S", "N₂H₄"], "about": "Plane-wave PAW DFT on slabs in VASP 6.6.1, with no zero-point terms. A learned potential proposed the structures, r²SCAN+rVV10 converged them, and any other method is a single point on those. This sort of step missed our check against measurements. Against 4 measured apparent activation energies, of silanes with silica's OH and of water with Al–CH₃, with zero-point terms added, r²SCAN+rVV10 was off by 0.27 eV on average (31% of their mean size), and too low in 2. On the same structures the error was 0.26 eV (30%) in HSE06-D3(BJ), 0.28 eV (33%) in rev-vdW-DF2, 0.48 eV (56%) in RPBE. Of 5 differences over 0.3 eV between those cases, r²SCAN+rVV10 had the right sign in 3, and was off by 0.45 eV (55%) on average. One reference was measured in supercritical CO₂, and one is our slope through two measured rates. No barrier of a metal precursor, or on a nitride, was checked. As a rough test of energies, one molecule's ligand exchanges in r²SCAN+rVV10 released this share of a whole cycle's measured heat, which includes the film's condensation: 72% for Al₂O₃. These checks, and any counts of repeated searches, are from calculations in our DFT code, another code. On our DFT code's structures for 81 cases, VASP's barriers and energies differed from that code's by a mean 0.016 eV in r²SCAN+rVV10 (1.4% of their mean size), by 0.009 eV or less in HSE06-D3(BJ) and RPBE (under 1%), and by 0.031 eV in rev-vdW-DF2 (3%). In the 38 quickest of 64 cases that were repeated whole, r²SCAN+rVV10's values differed by a median 0.013 eV (1%). But three of those searches ended with another path or site, and had values up to fourfold, or 1.5 eV, apart. RPBE has no dispersion term, so can put a state that dispersion binds, as it does a large adsorbed molecule, far too high. The methods' agreement is therefore also counted without it."}], "members": [{"member": "H₂", "r²SCAN+rVV10": 1.36, "HSE06-D3(BJ)": 1.22, "rev-vdW-DF2": 1.36, "RPBE": 1.16, "ωB97M-V on a cluster": 1.39}, {"member": "H₂O₂", "note": "Only a later part of the step has a saddle."}, {"member": "H₂S", "note": "Only a part of the step has a saddle."}, {"member": "N₂H₄", "note": "Its own record lists a doubt. Its saddle is very loose, or another motion's.", "r²SCAN+rVV10": 1.45, "HSE06-D3(BJ)": 1.44, "rev-vdW-DF2": 1.4, "RPBE": 1.27}], "agreement": {"margin": 0.03, "all methods but RPBE and ωB97M-V on a cluster": {"on_each_member's_sign": {"agree": 2, "disagree": 0}, "on_each_pair's_order": {"agree": 1, "disagree": 0}}, "all methods": {"on_each_member's_sign": {"agree": 2, "disagree": 0}, "on_each_pair's_order": {"agree": 1, "disagree": 0}}, "HSE06-D3(BJ) against r²SCAN+rVV10": {"on_each_member's_sign": {"agree": 2, "disagree": 0}, "on_each_pair's_order": {"agree": 1, "disagree": 0}, "mean_difference": -0.075, "mean_absolute_difference_as_percent_of_the_mean_size": 5.3, "mean_absolute_difference_in_changes_between_members_as_percent_of_their_mean_size": 144.4}, "rev-vdW-DF2 against r²SCAN+rVV10": {"on_each_member's_sign": {"agree": 2, "disagree": 0}, "on_each_pair's_order": {"agree": 1, "disagree": 0}, "mean_difference": -0.025, "mean_absolute_difference_as_percent_of_the_mean_size": 1.8, "mean_absolute_difference_in_changes_between_members_as_percent_of_their_mean_size": 55.6}, "RPBE against r²SCAN+rVV10": {"on_each_member's_sign": {"agree": 2, "disagree": 0}, "on_each_pair's_order": {"agree": 1, "disagree": 0}, "mean_difference": -0.19, "mean_absolute_difference_as_percent_of_the_mean_size": 13.5, "mean_absolute_difference_in_changes_between_members_as_percent_of_their_mean_size": 22.2}}}, {"quantity": "the largest rise on the whole way from the reactants to the products, any desorption included, in eV", "methods_and_checks": [{"for": ["H₂"], "about": "Plane-wave PAW DFT on slabs in VASP 6.6.1, with no zero-point terms. A learned potential proposed the structures, r²SCAN+rVV10 converged them, and any other method is a single point on those. This sort of step missed our check against measurements. Against 4 measured apparent activation energies, of silanes with silica's OH and of water with Al–CH₃, with zero-point terms added, r²SCAN+rVV10 was off by 0.27 eV on average (31% of their mean size), and too low in 2. On the same structures the error was 0.26 eV (30%) in HSE06-D3(BJ), 0.28 eV (33%) in rev-vdW-DF2, 0.48 eV (56%) in RPBE. Of 5 differences over 0.3 eV between those cases, r²SCAN+rVV10 had the right sign in 3, and was off by 0.45 eV (55%) on average. One reference was measured in supercritical CO₂, and one is our slope through two measured rates. No barrier of a metal precursor, or on a nitride, was checked. As a rough test of energies, one molecule's ligand exchanges in r²SCAN+rVV10 released this share of a whole cycle's measured heat, which includes the film's condensation: 72% for Al₂O₃. These checks, and any counts of repeated searches, are from calculations in our DFT code, another code. On our DFT code's structures for 81 cases, VASP's barriers and energies differed from that code's by a mean 0.016 eV in r²SCAN+rVV10 (1.4% of their mean size), by 0.009 eV or less in HSE06-D3(BJ) and RPBE (under 1%), and by 0.031 eV in rev-vdW-DF2 (3%). In the 38 quickest of 64 cases that were repeated whole, r²SCAN+rVV10's values differed by a median 0.013 eV (1%). But three of those searches ended with another path or site, and had values up to fourfold, or 1.5 eV, apart. RPBE has no dispersion term, so can put a state that dispersion binds, as it does a large adsorbed molecule, far too high. The methods' agreement is therefore also counted without it. A value “on a cluster” is a hybrid's on the slab, corrected to the named method on a cluster that is cut from it, and so isn't independent of that hybrid's."}, {"for": ["H₂O₂", "H₂S", "N₂H₄"], "about": "Plane-wave PAW DFT on slabs in VASP 6.6.1, with no zero-point terms. A learned potential proposed the structures, r²SCAN+rVV10 converged them, and any other method is a single point on those. This sort of step missed our check against measurements. Against 4 measured apparent activation energies, of silanes with silica's OH and of water with Al–CH₃, with zero-point terms added, r²SCAN+rVV10 was off by 0.27 eV on average (31% of their mean size), and too low in 2. On the same structures the error was 0.26 eV (30%) in HSE06-D3(BJ), 0.28 eV (33%) in rev-vdW-DF2, 0.48 eV (56%) in RPBE. Of 5 differences over 0.3 eV between those cases, r²SCAN+rVV10 had the right sign in 3, and was off by 0.45 eV (55%) on average. One reference was measured in supercritical CO₂, and one is our slope through two measured rates. No barrier of a metal precursor, or on a nitride, was checked. As a rough test of energies, one molecule's ligand exchanges in r²SCAN+rVV10 released this share of a whole cycle's measured heat, which includes the film's condensation: 72% for Al₂O₃. These checks, and any counts of repeated searches, are from calculations in our DFT code, another code. On our DFT code's structures for 81 cases, VASP's barriers and energies differed from that code's by a mean 0.016 eV in r²SCAN+rVV10 (1.4% of their mean size), by 0.009 eV or less in HSE06-D3(BJ) and RPBE (under 1%), and by 0.031 eV in rev-vdW-DF2 (3%). In the 38 quickest of 64 cases that were repeated whole, r²SCAN+rVV10's values differed by a median 0.013 eV (1%). But three of those searches ended with another path or site, and had values up to fourfold, or 1.5 eV, apart. RPBE has no dispersion term, so can put a state that dispersion binds, as it does a large adsorbed molecule, far too high. The methods' agreement is therefore also counted without it."}], "members": [{"member": "H₂", "r²SCAN+rVV10": 1.56, "HSE06-D3(BJ)": 1.29, "rev-vdW-DF2": 1.51, "RPBE": 1.16, "ωB97M-V on a cluster": 1.39}, {"member": "H₂O₂", "note": "Only a later part of the step has a saddle."}, {"member": "H₂S", "note": "Its own record lists a doubt.", "r²SCAN+rVV10": 1.38, "HSE06-D3(BJ)": 1.28, "rev-vdW-DF2": 1.29, "RPBE": 0.71}, {"member": "N₂H₄", "note": "Its own record lists a doubt.", "r²SCAN+rVV10": 1.88, "HSE06-D3(BJ)": 1.8, "rev-vdW-DF2": 1.77, "RPBE": 1.27}], "agreement": {"margin": 0.03, "all methods but RPBE and ωB97M-V on a cluster": {"on_each_member's_sign": {"agree": 3, "disagree": 0}, "on_each_pair's_order": {"agree": 2, "disagree": 0, "too_close_to_tell": 1}}, "all methods": {"on_each_member's_sign": {"agree": 3, "disagree": 0}, "on_each_pair's_order": {"agree": 2, "disagree": 0, "too_close_to_tell": 1}}, "HSE06-D3(BJ) against r²SCAN+rVV10": {"on_each_member's_sign": {"agree": 3, "disagree": 0}, "on_each_pair's_order": {"agree": 2, "disagree": 0, "too_close_to_tell": 1}, "mean_difference": -0.15, "mean_absolute_difference_as_percent_of_the_mean_size": 9.3, "mean_absolute_difference_in_changes_between_members_as_percent_of_their_mean_size": 38.0}, "rev-vdW-DF2 against r²SCAN+rVV10": {"on_each_member's_sign": {"agree": 3, "disagree": 0}, "on_each_pair's_order": {"agree": 3, "disagree": 0}, "mean_difference": -0.0833, "mean_absolute_difference_as_percent_of_the_mean_size": 5.2, "mean_absolute_difference_in_changes_between_members_as_percent_of_their_mean_size": 12.0}, "RPBE against r²SCAN+rVV10": {"on_each_member's_sign": {"agree": 3, "disagree": 0}, "on_each_pair's_order": {"agree": 3, "disagree": 0}, "mean_difference": -0.56, "mean_absolute_difference_as_percent_of_the_mean_size": 34.9, "mean_absolute_difference_in_changes_between_members_as_percent_of_their_mean_size": 54.0}}}, {"quantity": "the saddle's energy from the gas, in eV", "methods_and_checks": [{"for": ["H₂"], "about": "Plane-wave PAW DFT on slabs in VASP 6.6.1, with no zero-point terms. A learned potential proposed the structures, r²SCAN+rVV10 converged them, and any other method is a single point on those. This sort of step missed our check against measurements. Against 4 measured apparent activation energies, of silanes with silica's OH and of water with Al–CH₃, with zero-point terms added, r²SCAN+rVV10 was off by 0.27 eV on average (31% of their mean size), and too low in 2. On the same structures the error was 0.26 eV (30%) in HSE06-D3(BJ), 0.28 eV (33%) in rev-vdW-DF2, 0.48 eV (56%) in RPBE. Of 5 differences over 0.3 eV between those cases, r²SCAN+rVV10 had the right sign in 3, and was off by 0.45 eV (55%) on average. One reference was measured in supercritical CO₂, and one is our slope through two measured rates. No barrier of a metal precursor, or on a nitride, was checked. As a rough test of energies, one molecule's ligand exchanges in r²SCAN+rVV10 released this share of a whole cycle's measured heat, which includes the film's condensation: 72% for Al₂O₃. These checks, and any counts of repeated searches, are from calculations in our DFT code, another code. On our DFT code's structures for 81 cases, VASP's barriers and energies differed from that code's by a mean 0.016 eV in r²SCAN+rVV10 (1.4% of their mean size), by 0.009 eV or less in HSE06-D3(BJ) and RPBE (under 1%), and by 0.031 eV in rev-vdW-DF2 (3%). In the 38 quickest of 64 cases that were repeated whole, r²SCAN+rVV10's values differed by a median 0.013 eV (1%). But three of those searches ended with another path or site, and had values up to fourfold, or 1.5 eV, apart. RPBE has no dispersion term, so can put a state that dispersion binds, as it does a large adsorbed molecule, far too high. The methods' agreement is therefore also counted without it. A value “on a cluster” is a hybrid's on the slab, corrected to the named method on a cluster that is cut from it, and so isn't independent of that hybrid's."}, {"for": ["H₂O₂", "H₂S", "N₂H₄"], "about": "Plane-wave PAW DFT on slabs in VASP 6.6.1, with no zero-point terms. A learned potential proposed the structures, r²SCAN+rVV10 converged them, and any other method is a single point on those. This sort of step missed our check against measurements. Against 4 measured apparent activation energies, of silanes with silica's OH and of water with Al–CH₃, with zero-point terms added, r²SCAN+rVV10 was off by 0.27 eV on average (31% of their mean size), and too low in 2. On the same structures the error was 0.26 eV (30%) in HSE06-D3(BJ), 0.28 eV (33%) in rev-vdW-DF2, 0.48 eV (56%) in RPBE. Of 5 differences over 0.3 eV between those cases, r²SCAN+rVV10 had the right sign in 3, and was off by 0.45 eV (55%) on average. One reference was measured in supercritical CO₂, and one is our slope through two measured rates. No barrier of a metal precursor, or on a nitride, was checked. As a rough test of energies, one molecule's ligand exchanges in r²SCAN+rVV10 released this share of a whole cycle's measured heat, which includes the film's condensation: 72% for Al₂O₃. These checks, and any counts of repeated searches, are from calculations in our DFT code, another code. On our DFT code's structures for 81 cases, VASP's barriers and energies differed from that code's by a mean 0.016 eV in r²SCAN+rVV10 (1.4% of their mean size), by 0.009 eV or less in HSE06-D3(BJ) and RPBE (under 1%), and by 0.031 eV in rev-vdW-DF2 (3%). In the 38 quickest of 64 cases that were repeated whole, r²SCAN+rVV10's values differed by a median 0.013 eV (1%). But three of those searches ended with another path or site, and had values up to fourfold, or 1.5 eV, apart. RPBE has no dispersion term, so can put a state that dispersion binds, as it does a large adsorbed molecule, far too high. The methods' agreement is therefore also counted without it."}], "members": [{"member": "H₂", "r²SCAN+rVV10": 1.27, "HSE06-D3(BJ)": 1.1, "rev-vdW-DF2": 1.27, "RPBE": 1.13, "ωB97M-V on a cluster": 1.29}, {"member": "H₂O₂", "note": "Only a later part of the step has a saddle."}, {"member": "H₂S", "note": "Only a part of the step has a saddle."}, {"member": "N₂H₄", "note": "Its own record lists a doubt. Its saddle is very loose, or another motion's.", "r²SCAN+rVV10": -0.4, "HSE06-D3(BJ)": -0.43, "rev-vdW-DF2": -0.31, "RPBE": 0.17}], "agreement": {"margin": 0.03, "all methods but RPBE and ωB97M-V on a cluster": {"on_each_member's_sign": {"agree": 2, "disagree": 0}, "on_each_pair's_order": {"agree": 1, "disagree": 0}}, "all methods": {"on_each_member's_sign": {"agree": 1, "disagree": 1}, "on_each_pair's_order": {"agree": 1, "disagree": 0}}, "HSE06-D3(BJ) against r²SCAN+rVV10": {"on_each_member's_sign": {"agree": 2, "disagree": 0}, "on_each_pair's_order": {"agree": 1, "disagree": 0}, "mean_difference": -0.1, "mean_absolute_difference_as_percent_of_the_mean_size": 12.0, "mean_absolute_difference_in_changes_between_members_as_percent_of_their_mean_size": 8.4}, "rev-vdW-DF2 against r²SCAN+rVV10": {"on_each_member's_sign": {"agree": 2, "disagree": 0}, "on_each_pair's_order": {"agree": 1, "disagree": 0}, "mean_difference": 0.045, "mean_absolute_difference_as_percent_of_the_mean_size": 5.4, "mean_absolute_difference_in_changes_between_members_as_percent_of_their_mean_size": 5.4}, "RPBE against r²SCAN+rVV10": {"on_each_member's_sign": {"agree": 1, "disagree": 1}, "on_each_pair's_order": {"agree": 1, "disagree": 0}, "mean_difference": 0.215, "mean_absolute_difference_as_percent_of_the_mean_size": 42.5, "mean_absolute_difference_in_changes_between_members_as_percent_of_their_mean_size": 42.5}}}, {"quantity": "the adsorption energy, in eV", "methods_and_checks": [{"for": ["H₂"], "about": "Plane-wave PAW DFT on slabs in VASP 6.6.1, with no zero-point terms. A learned potential proposed the structures, r²SCAN+rVV10 converged them, and any other method is a single point on those. This sort of step missed our check against measurements. Against 4 measured apparent activation energies, of silanes with silica's OH and of water with Al–CH₃, with zero-point terms added, r²SCAN+rVV10 was off by 0.27 eV on average (31% of their mean size), and too low in 2. On the same structures the error was 0.26 eV (30%) in HSE06-D3(BJ), 0.28 eV (33%) in rev-vdW-DF2, 0.48 eV (56%) in RPBE. Of 5 differences over 0.3 eV between those cases, r²SCAN+rVV10 had the right sign in 3, and was off by 0.45 eV (55%) on average. One reference was measured in supercritical CO₂, and one is our slope through two measured rates. No barrier of a metal precursor, or on a nitride, was checked. As a rough test of energies, one molecule's ligand exchanges in r²SCAN+rVV10 released this share of a whole cycle's measured heat, which includes the film's condensation: 72% for Al₂O₃. These checks, and any counts of repeated searches, are from calculations in our DFT code, another code. On our DFT code's structures for 81 cases, VASP's barriers and energies differed from that code's by a mean 0.016 eV in r²SCAN+rVV10 (1.4% of their mean size), by 0.009 eV or less in HSE06-D3(BJ) and RPBE (under 1%), and by 0.031 eV in rev-vdW-DF2 (3%). In the 38 quickest of 64 cases that were repeated whole, r²SCAN+rVV10's values differed by a median 0.013 eV (1%). But three of those searches ended with another path or site, and had values up to fourfold, or 1.5 eV, apart. RPBE has no dispersion term, so can put a state that dispersion binds, as it does a large adsorbed molecule, far too high. The methods' agreement is therefore also counted without it. A value “on a cluster” is a hybrid's on the slab, corrected to the named method on a cluster that is cut from it, and so isn't independent of that hybrid's."}, {"for": ["H₂O₂", "H₂S", "N₂H₄"], "about": "Plane-wave PAW DFT on slabs in VASP 6.6.1, with no zero-point terms. A learned potential proposed the structures, r²SCAN+rVV10 converged them, and any other method is a single point on those. This sort of step missed our check against measurements. Against 4 measured apparent activation energies, of silanes with silica's OH and of water with Al–CH₃, with zero-point terms added, r²SCAN+rVV10 was off by 0.27 eV on average (31% of their mean size), and too low in 2. On the same structures the error was 0.26 eV (30%) in HSE06-D3(BJ), 0.28 eV (33%) in rev-vdW-DF2, 0.48 eV (56%) in RPBE. Of 5 differences over 0.3 eV between those cases, r²SCAN+rVV10 had the right sign in 3, and was off by 0.45 eV (55%) on average. One reference was measured in supercritical CO₂, and one is our slope through two measured rates. No barrier of a metal precursor, or on a nitride, was checked. As a rough test of energies, one molecule's ligand exchanges in r²SCAN+rVV10 released this share of a whole cycle's measured heat, which includes the film's condensation: 72% for Al₂O₃. These checks, and any counts of repeated searches, are from calculations in our DFT code, another code. On our DFT code's structures for 81 cases, VASP's barriers and energies differed from that code's by a mean 0.016 eV in r²SCAN+rVV10 (1.4% of their mean size), by 0.009 eV or less in HSE06-D3(BJ) and RPBE (under 1%), and by 0.031 eV in rev-vdW-DF2 (3%). In the 38 quickest of 64 cases that were repeated whole, r²SCAN+rVV10's values differed by a median 0.013 eV (1%). But three of those searches ended with another path or site, and had values up to fourfold, or 1.5 eV, apart. RPBE has no dispersion term, so can put a state that dispersion binds, as it does a large adsorbed molecule, far too high. The methods' agreement is therefore also counted without it."}], "members": [{"member": "H₂", "r²SCAN+rVV10": -0.08, "HSE06-D3(BJ)": -0.12, "rev-vdW-DF2": -0.1, "RPBE": -0.04, "ωB97M-V on a cluster": -0.1}, {"member": "H₂O₂", "note": "Its own record lists a doubt. In its adsorbed state a bond of the surface's own has already changed. Its path starts with one bond already parted, for which no saddle was located. Its largest rise ends at a product far above its lowest.", "r²SCAN+rVV10": -1.2, "HSE06-D3(BJ)": -1.11, "rev-vdW-DF2": -1.1, "RPBE": -0.67}, {"member": "H₂S", "note": "Its own record lists a doubt. In its adsorbed state a bond of the surface's own has already changed.", "r²SCAN+rVV10": -0.68, "HSE06-D3(BJ)": -0.78, "rev-vdW-DF2": -0.66, "RPBE": -0.34}, {"member": "N₂H₄", "note": "Its own record lists a doubt. In its adsorbed state a bond of the surface's own has already changed.", "r²SCAN+rVV10": -1.85, "HSE06-D3(BJ)": -1.87, "rev-vdW-DF2": -1.71, "RPBE": -1.11}], "agreement": {"margin": 0.03, "all methods but RPBE and ωB97M-V on a cluster": {"on_each_member's_sign": {"agree": 4, "disagree": 0}, "on_each_pair's_order": {"agree": 6, "disagree": 0}}, "all methods": {"on_each_member's_sign": {"agree": 4, "disagree": 0}, "on_each_pair's_order": {"agree": 6, "disagree": 0}}, "HSE06-D3(BJ) against r²SCAN+rVV10": {"on_each_member's_sign": {"agree": 4, "disagree": 0}, "on_each_pair's_order": {"agree": 6, "disagree": 0}, "mean_difference": -0.0175, "mean_absolute_difference_as_percent_of_the_mean_size": 6.6, "mean_absolute_difference_in_changes_between_members_as_percent_of_their_mean_size": 10.1}, "rev-vdW-DF2 against r²SCAN+rVV10": {"on_each_member's_sign": {"agree": 4, "disagree": 0}, "on_each_pair's_order": {"agree": 6, "disagree": 0}, "mean_difference": 0.06, "mean_absolute_difference_as_percent_of_the_mean_size": 7.3, "mean_absolute_difference_in_changes_between_members_as_percent_of_their_mean_size": 9.6}, "RPBE against r²SCAN+rVV10": {"on_each_member's_sign": {"agree": 4, "disagree": 0}, "on_each_pair's_order": {"agree": 6, "disagree": 0}, "mean_difference": 0.412, "mean_absolute_difference_as_percent_of_the_mean_size": 43.3, "mean_absolute_difference_in_changes_between_members_as_percent_of_their_mean_size": 39.3}}}, {"quantity": "the reaction energy, in eV", "methods_and_checks": [{"for": ["H₂"], "about": "Plane-wave PAW DFT on slabs in VASP 6.6.1, with no zero-point terms. A learned potential proposed the structures, r²SCAN+rVV10 converged them, and any other method is a single point on those. This sort of step missed our check against measurements. Against 4 measured apparent activation energies, of silanes with silica's OH and of water with Al–CH₃, with zero-point terms added, r²SCAN+rVV10 was off by 0.27 eV on average (31% of their mean size), and too low in 2. On the same structures the error was 0.26 eV (30%) in HSE06-D3(BJ), 0.28 eV (33%) in rev-vdW-DF2, 0.48 eV (56%) in RPBE. Of 5 differences over 0.3 eV between those cases, r²SCAN+rVV10 had the right sign in 3, and was off by 0.45 eV (55%) on average. One reference was measured in supercritical CO₂, and one is our slope through two measured rates. No barrier of a metal precursor, or on a nitride, was checked. As a rough test of energies, one molecule's ligand exchanges in r²SCAN+rVV10 released this share of a whole cycle's measured heat, which includes the film's condensation: 72% for Al₂O₃. These checks, and any counts of repeated searches, are from calculations in our DFT code, another code. On our DFT code's structures for 81 cases, VASP's barriers and energies differed from that code's by a mean 0.016 eV in r²SCAN+rVV10 (1.4% of their mean size), by 0.009 eV or less in HSE06-D3(BJ) and RPBE (under 1%), and by 0.031 eV in rev-vdW-DF2 (3%). In the 38 quickest of 64 cases that were repeated whole, r²SCAN+rVV10's values differed by a median 0.013 eV (1%). But three of those searches ended with another path or site, and had values up to fourfold, or 1.5 eV, apart. RPBE has no dispersion term, so can put a state that dispersion binds, as it does a large adsorbed molecule, far too high. The methods' agreement is therefore also counted without it. A value “on a cluster” is a hybrid's on the slab, corrected to the named method on a cluster that is cut from it, and so isn't independent of that hybrid's."}, {"for": ["H₂O₂", "H₂S", "N₂H₄"], "about": "Plane-wave PAW DFT on slabs in VASP 6.6.1, with no zero-point terms. A learned potential proposed the structures, r²SCAN+rVV10 converged them, and any other method is a single point on those. This sort of step missed our check against measurements. Against 4 measured apparent activation energies, of silanes with silica's OH and of water with Al–CH₃, with zero-point terms added, r²SCAN+rVV10 was off by 0.27 eV on average (31% of their mean size), and too low in 2. On the same structures the error was 0.26 eV (30%) in HSE06-D3(BJ), 0.28 eV (33%) in rev-vdW-DF2, 0.48 eV (56%) in RPBE. Of 5 differences over 0.3 eV between those cases, r²SCAN+rVV10 had the right sign in 3, and was off by 0.45 eV (55%) on average. One reference was measured in supercritical CO₂, and one is our slope through two measured rates. No barrier of a metal precursor, or on a nitride, was checked. As a rough test of energies, one molecule's ligand exchanges in r²SCAN+rVV10 released this share of a whole cycle's measured heat, which includes the film's condensation: 72% for Al₂O₃. These checks, and any counts of repeated searches, are from calculations in our DFT code, another code. On our DFT code's structures for 81 cases, VASP's barriers and energies differed from that code's by a mean 0.016 eV in r²SCAN+rVV10 (1.4% of their mean size), by 0.009 eV or less in HSE06-D3(BJ) and RPBE (under 1%), and by 0.031 eV in rev-vdW-DF2 (3%). In the 38 quickest of 64 cases that were repeated whole, r²SCAN+rVV10's values differed by a median 0.013 eV (1%). But three of those searches ended with another path or site, and had values up to fourfold, or 1.5 eV, apart. RPBE has no dispersion term, so can put a state that dispersion binds, as it does a large adsorbed molecule, far too high. The methods' agreement is therefore also counted without it."}], "members": [{"member": "H₂", "note": "In RPBE another of its products lies lower.", "r²SCAN+rVV10": 1.29, "HSE06-D3(BJ)": 1.1, "rev-vdW-DF2": 1.27, "RPBE": 0.83}, {"member": "H₂O₂", "note": "Its own record lists a doubt. Its largest rise ends at a product far above its lowest.", "r²SCAN+rVV10": -0.45, "HSE06-D3(BJ)": -0.26, "rev-vdW-DF2": -0.38, "RPBE": -0.24}, {"member": "H₂S", "note": "Its own record lists a doubt. In RPBE another of its products lies lower.", "r²SCAN+rVV10": 0.31, "HSE06-D3(BJ)": 0.25, "rev-vdW-DF2": 0.28, "RPBE": 0.32}, {"member": "N₂H₄", "note": "Its own record lists a doubt.", "r²SCAN+rVV10": -0.4, "HSE06-D3(BJ)": -0.54, "rev-vdW-DF2": -0.42, "RPBE": -0.44}], "agreement": {"margin": 0.03, "all methods but RPBE": {"on_each_member's_sign": {"agree": 4, "disagree": 0}, "on_each_pair's_order": {"agree": 5, "disagree": 1}}, "all methods": {"on_each_member's_sign": {"agree": 4, "disagree": 0}, "on_each_pair's_order": {"agree": 5, "disagree": 1}}, "HSE06-D3(BJ) against r²SCAN+rVV10": {"on_each_member's_sign": {"agree": 4, "disagree": 0}, "on_each_pair's_order": {"agree": 5, "disagree": 1}, "mean_difference": -0.05, "mean_absolute_difference_as_percent_of_the_mean_size": 23.7, "mean_absolute_difference_in_changes_between_members_as_percent_of_their_mean_size": 20.6}, "rev-vdW-DF2 against r²SCAN+rVV10": {"on_each_member's_sign": {"agree": 4, "disagree": 0}, "on_each_pair's_order": {"agree": 5, "disagree": 1}, "mean_difference": 0.0, "mean_absolute_difference_as_percent_of_the_mean_size": 5.7, "mean_absolute_difference_in_changes_between_members_as_percent_of_their_mean_size": 5.1}, "RPBE against r²SCAN+rVV10": {"on_each_member's_sign": {"agree": 4, "disagree": 0}, "on_each_pair's_order": {"agree": 5, "disagree": 1}, "mean_difference": -0.07, "mean_absolute_difference_as_percent_of_the_mean_size": 29.4, "mean_absolute_difference_in_changes_between_members_as_percent_of_their_mean_size": 34.7}}}]}